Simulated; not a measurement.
{"formula": "MnSe2", "space_group": "Pa-3", "property": "relaxed structure and ground state", "method": {"name": "PBE+D3", "program": "dft", "in_general": "The crystal is relaxed with density functional theory in a plane-wave PAW code, using PBE+D3, with spin. That is PBE, a GGA functional, with the D3(BJ) correction for dispersion forces. DFT starts from a learned potential's guess (PET-MAD or PET-OMat) where that lies near the starting structure, and from the starting structure too where the guess goes far. A few collinear magnetic orders are tried wherever a moment survives, and the relaxation keeps the starting symmetry unless such an order lowers it. All this is at 0 K, for perfectly ordered crystals, without zero-point energy, spin–orbit coupling or a Hubbard U.", "caveats": ["The ground state's runs didn't search the filling of the open d or f shell, so a state of lower energy, perhaps with a gap, may have been missed."]}, "caution": "Some of these results are doubtful; see the notes after them.", "values": {"volume_Å3_per_atom": 18.61, "density_g_per_cm3": 6.33, "formation_energy_eV_per_atom": -0.439, "band_gap_eV": 0.0, "magnetic_order": "antiferromagnetic", "net_spin_moment_μB_per_formula_unit": 0.0, "largest_atomic_spin_moment_μB": 2.77}, "structure": {"cell": {"a": 6.067}, "sites": [["Mn", "4a", 0, 0, 0], ["Se", "8c", 0.3716, 0.3716, 0.3716]], "relaxed_in": "PBE+D3", "starting_structure": "a measured one from the Crystallography Open Database", "before_relaxation": {"space_group": "Pa-3", "cell": {"a": 6.417}, "sites": [["Mn", "4a", 0, 0, 0], ["Se", "8c", 0.393, 0.393, 0.393]]}}, "measured": ["Measured at an unlisted temperature: a = 6.417 Å (Elliott, Journal of the American Chemical Society, 1937; COD 1010097). Cells that old were often given in kX units, and so may be 0.2% too short. The relaxed volume is 15.5% smaller. In the measured cell, the relaxed fractional coordinates put every atom within 0.24 Å of its measured place. One Se atom's nearest neighbours in the measured crystal include Se at 2.38 Å, and in the relaxed one those two lie 2.70 Å apart."], "notes_on_the_results": {"notes": ["Relaxed MnSe₂: space group Pa-3, 12 atoms in the primitive cell, 18.61 Å³ per atom, 6.33 g/cm³", "Neighbours: Mn has 6 Se at 2.51 Å [MnSe₆ octahedron, angles 84 to 96°]. Se has 3 Mn at 2.51 Å and 1 Se at 2.70 Å.", "DFT ends in this structure both from the starting structure and from a learned potential's guess.", "Formation energy: −0.439 eV per atom, from antiferromagnetic γ-Mn (space group I4/mmm, not its usual form) and trigonal Se (space group P3_121).", "D3's coefficients for Mn aren't steady in this crystal. As its lengths go from 85% to 102%, their change moves D3's energy by 146 meV per atom, by the program s-dftd3. In our tests of HSE06+D3, crystals in which it moved by over 8 meV per atom typically came out 2% larger in volume than in r²SCAN+rVV10, and others 3% smaller. So this cell and its energy may be false.", "Magnetism: antiferromagnetic, with no net moment. Spins are opposed in 2/3 of the Mn–Mn pairs at 4.29 Å and in 1/3 at 6.07 Å. The moments within atomic spheres, whose radii are about 0.4 of each atom's shortest bond and so grow with it, are Mn ±2.77, Se ±0.03 μB.", "This is the lowest state found from 18 collinear starts. On one structure close to the final one, rougher runs with fewer k-points give the states these energies in meV per Mn, by the share of Mn–Mn pairs that are opposed: this order (2/3 at 4.29 Å and 1/3 at 6.07 Å), −57; 2/3 at 4.29 Å and none at 6.07 Å, −46; half at 4.29 Å and all at 6.07 Å, −7.9; parallel, 0. With each relaxed and with the full k-points, this state lies 39 meV per Mn below parallel spins. The list leaves out further states, from +8.4 up.", "This order shifts atoms by up to 0.03 Å, which is averaged out in the structure above. Before that averaging, Mn has 6 Se (1 at 2.48, 3 at 2.50 and 2 at 2.54 Å).", "Band gap (PBE+D3): none, so it is a metal. The density of states at the Fermi level, averaged over about 0.1 eV, is 0.74 per eV per atom."], "on_the_method": {"caveats": ["D3's coefficients for Mn aren't steady in this crystal. As its lengths go from 85% to 102%, their change moves D3's energy by 146 meV per atom, by the program s-dftd3. In our tests of HSE06+D3, crystals in which it moved by over 8 meV per atom typically came out 2% larger in volume than in r²SCAN+rVV10, and others 3% smaller. So this cell and its energy may be false.", "D3's coefficients change steeply with this crystal's size, which may have given it a false cell, energy, modulus or magnetic order."]}}, "run_times": {"this_calculation": ["PBE+D3 single point, 23 runs: from 5 s (12 atoms, 32 k-points, spin-polarised) to 36 s (24 atoms, 64 k-points, spin-polarised, light settings) on 4 vCPUs (AMD EPYC), summing to 6.2 min.", "PBE+D3 single point, 17 runs (spin-polarised): from 5 s (24 atoms, 4×4×4 k-mesh, light settings) to 43 s (24 atoms, 216 k-points) on 16 vCPUs (AMD EPYC), summing to 4.6 min.", "PBE+D3 relaxation, 10 runs (spin-polarised): from 8 s (12 atoms, 250 k-points, 5 steps) to 50 s (24 atoms, 100 k-points, 6 steps) on 16 vCPUs (AMD EPYC), summing to 3.6 min.", "PBE+D3 relaxation (12 atoms, 54 k-points, spin-polarised, 7 steps): 11 s on 4 vCPUs (AMD EPYC).", "PBE+D3 single point with band energies (24 atoms, 196 k-points, bands at 110 k-points, spin-polarised): 64 s on 16 vCPUs (AMD EPYC).", "s-dftd3, D3 dispersion energies at several volumes (12 atoms): 1 s on 4 vCPUs (AMD EPYC).", "Together these used 2.9 vCPU-hours."]}}